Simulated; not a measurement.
{"material": "amorphous C₄₃H₂₆B₂₃Si₈ at 2.093 g/cm³", "nominal_atomic_percent": {"B": 23.0, "C": 43.0, "H": 26.0, "Si": 8.0}, "how_its_cells_were_made": "Learned potentials (NEPs) cooled 6 melts of about 122 atoms (starting temperature 3500 to 4000 K) at 7.9 to 30 K/ps, at the stated density. Of several coolings of each, the amorphous one of lowest energy was annealed by the learned potential PET-MAD. The amorphous ones were 6 from the NEP fitted to PBEsol. VASP, in r²SCAN+rVV10 without spin, then relaxed each glass's atoms at 0 K. Springs hindered gas molecules from forming while it was hot. The density is an input. So fast a quench leaves far more dangling bonds than a real film has, and the composition may really crystallise or unmix.", "cell": "Number 2 of 6. One cell's values scatter about the glass's.", "atoms_in_the_cell": {"B": 28, "C": 53, "H": 32, "Si": 10}, "structure": {"method": "A learned potential's quench, last relaxed in r²SCAN+rVV10 by our DFT code.", "cubic_cell_side_angstrom": 9.979, "positions_angstrom": {"B": [[2.72, 2.61, 6.02], [2.61, 6.0, 9.11], [6.65, 9.82, 9.73], [6.56, 0.49, 5.27], [1.39, 7.2, 7.18], [1.31, 7.74, 0.02], [8.27, 2.34, 5.65], [4.19, 7.84, 6.54], [0.93, 4.86, 1.81], [9.56, 3.35, 4.2], [5.0, 5.56, 9.02], [3.71, 5.5, 1.51], [9.59, 9.59, 1.14], [9.45, 6.59, 7.47], [5.57, 5.03, 3.5], [4.33, 1.01, 6.96], [7.63, 5.45, 8.19], [8.33, 8.3, 5.24], [9.08, 8.97, 8.69], [2.02, 4.15, 4.98], [2.22, 7.31, 1.45], [1.97, 6.27, 3.47], [7.28, 7.33, 9.29], [9.43, 5.02, 3.9], [4.23, 3.11, 3.82], [9.73, 3.09, 5.97], [1.03, 1.86, 3.92], [0.01, 2.33, 1.64]], "C": [[5.96, 5.26, 5.0], [2.29, 5.53, 2.15], [3.47, 2.38, 2.66], [5.61, 3.5, 3.25], [4.39, 8.63, 0.14], [2.9, 1.79, 9.16], [4.28, 8.35, 3.07], [4.84, 7.37, 2.09], [9.39, 5.86, 8.85], [9.67, 7.53, 5.22], [9.85, 5.97, 5.06], [3.07, 8.6, 3.55], [1.99, 7.3, 8.6], [1.44, 5.71, 4.97], [3.07, 1.02, 6.0], [9.32, 5.24, 2.4], [7.97, 5.96, 6.76], [3.51, 3.73, 5.06], [9.7, 4.2, 7.15], [3.51, 6.61, 5.89], [5.59, 9.07, 0.57], [0.78, 0.19, 4.57], [2.34, 1.5, 3.03], [5.14, 5.87, 2.27], [9.54, 9.26, 7.21], [9.61, 1.13, 0.68], [7.11, 8.06, 4.38], [9.06, 9.19, 2.56], [8.92, 4.5, 8.47], [4.13, 1.39, 8.41], [1.08, 2.95, 5.16], [9.56, 2.27, 3.11], [3.86, 6.05, 0.01], [6.89, 3.58, 1.1], [5.68, 7.77, 6.86], [3.85, 7.43, 0.86], [6.08, 9.22, 4.43], [1.93, 7.77, 3.03], [6.5, 6.0, 9.25], [6.29, 2.88, 2.27], [6.02, 8.43, 1.86], [4.72, 4.45, 7.89], [5.84, 0.87, 6.59], [8.31, 6.31, 1.83], [8.33, 9.5, 6.25], [0.14, 7.9, 6.69], [2.1, 6.43, 6.02], [8.09, 0.81, 5.31], [9.94, 8.56, 9.96], [9.26, 5.42, 6.35], [7.52, 8.83, 8.92], [5.42, 9.31, 3.05], [0.85, 3.53, 1.02]], "H": [[0.6, 0.16, 5.63], [5.22, 8.89, 5.03], [8.85, 3.72, 9.22], [5.66, 7.14, 7.76], [1.99, 0.9, 2.16], [6.32, 3.25, 0.22], [0.41, 3.73, 0.04], [7.28, 2.99, 5.81], [5.65, 3.86, 7.79], [3.05, 1.88, 0.24], [7.91, 3.27, 0.89], [4.19, 1.83, 2.04], [0.04, 1.25, 9.65], [2.12, 4.94, 8.77], [0.78, 4.26, 7.42], [8.52, 1.3, 0.58], [5.03, 1.53, 9.01], [6.3, 1.79, 2.2], [1.97, 1.29, 8.91], [0.31, 0.08, 7.21], [8.89, 4.3, 2.04], [3.18, 3.23, 2.02], [6.88, 1.01, 9.7], [3.79, 6.64, 4.82], [3.53, 8.8, 6.78], [3.94, 9.07, 9.24], [6.62, 4.42, 5.28], [5.15, 0.34, 2.75], [2.29, 0.56, 6.63], [1.83, 3.15, 0.74], [2.76, 8.07, 8.56], [6.41, 1.65, 7.12]], "Si": [[7.68, 7.9, 2.61], [3.32, 3.12, 7.92], [6.67, 9.28, 7.26], [4.48, 4.94, 6.05], [6.7, 5.45, 1.15], [9.08, 0.66, 3.76], [2.64, 0.26, 4.36], [9.08, 6.93, 0.29], [0.42, 8.52, 3.76], [6.69, 6.77, 5.67]]}}, "density": {"method": "It's an input.", "g_per_cm3": 2.09}, "pressure": {"method": "The static pressure at that density, in r²SCAN+rVV10 by our DFT code.", "known_error": "It was within 1.5 GPa of VASP's in 19 films. It depends on the quench, and isn't a prediction of a deposited film's stress.", "gpa": 3.8}, "thermal_conductivity": {"method": "Calculated by the harmonic theory of Allen and Feldman, in r²SCAN+rVV10 without spin, by our plane-wave PAW DFT code. That relaxed the cell's atoms again at its volume, to 0.003 eV/Å, and found its force constants by perturbation theory, at 500 eV and the k-point (¼, ¼, ¼). They were interpolated to 4×4×4 wavevectors, with the long-ranged forces of the Born charges. A mode's diffusivity sums its couplings to the others by the heat flux, and we gave that sum's delta function a Gaussian's standard deviation of 2.2 meV, which is four spacings of the lower half of the modes. The modes have Bose–Einstein statistics, and the structure is frozen at every temperature. Anharmonicity, the long free paths of sound waves, any electrons' heat and a film's interfaces are left out.", "known_error": "It failed its check, and can read far too low. For 17 films of silicon nitride, silicon and carbon at room temperature, it gave a median 0.7 of the measured value, and 0.4 to 1.0 for eight in ten. It told them apart no better than one constant does. Hydrogenated silicon came out at a third of the measured value, and a bulk diamond-like carbon at under a tenth. Three carbon films read 0.8 to 1.5 at room temperature, and 0.4 to 0.9 at 100 K.", "cautions": ["Some of these results are doubtful; see the notes after them."], "at_300_k_w_per_m_k": 1.03, "along_x_y_and_z_at_300_k_w_per_m_k": [1.11, 0.91, 1.07], "by_temperature_w_per_m_k": {"100 K": 0.356, "150 K": 0.575, "200 K": 0.76, "250 K": 0.909, "300 K": 1.03, "400 K": 1.19, "500 K": 1.3, "600 K": 1.36}, "notes_on_the_results": {"cautions": ["In this cell, halving or doubling the Gaussian changes the value at 100 K by 15%."]}}, "dielectric_response": {"method": "Perturbation theory in r²SCAN+rVV10 by our DFT code, on a shifted 2×2×2 mesh, with the ions' part from the harmonic modes at Γ. One soft mode can dominate that part in a cell.", "known_error": "These weren't checked against measurements, and defect levels in a quenched cell's gap can inflate them. In 16 cells the electronic constant was a median 7% above that of a method in VASP, and the static one 11%.", "electronic_dielectric_constant": 7.33, "static_dielectric_constant": 9.89, "mean_born_charges_e": {"B": 1.22, "C": -1.02, "H": -0.05, "Si": 2.15}}, "run_times": ["r²SCAN+rVV10 relaxation, perturbation theory with a field and Allen–Feldman sums in our DFT code (123 atoms): 629 s on 16 vCPUs (AMD EPYC)."]}